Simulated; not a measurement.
{"formula": "LiAuP2", "space_group": "Cc", "property": "relaxed structure and formation energy", "method": {"name": "r²SCAN", "program": "dft", "known_error": "On compounds other than oxides and halides in our tests, it missed measured formation enthalpies by 0.06 eV per atom and volumes by 1.6% on average. Its competing phases and elements may have used any of our builds. Put on one zero, their energies agreed within 0.13 meV per atom in nine of ten, but about one magnetic run in fifty ended in another state."}, "notes": ["The values with spin–orbit coupling rest on a further run, with no atom moved. All the others leave it out.", "The hull is built from a list of measured and predicted phases of these elements, in the same method. Most of those were relaxed by a learned potential and then loosely by DFT, which in a few left the potential's cell as it was.", "In our tests the cohesive energies of 22 transition metals missed by 0.4 eV per atom on average, and a compound carries its elements' errors in proportion.", "A label such as P1 counts that element's sites, in the structure's order.", "The formation energy is relative to bcc Li, fcc Au and black P (measured enthalpies usually start from red P or else from white P, which lies higher).", "Our list of phases has no other structure of this formula, so none was compared."], "caution": "Some of these results are doubtful; see the notes after them.", "structure": {"cell": {"a": 6.388, "b": 9.746, "c": 5.435, "beta": 122.02}, "sites": [["Li", "4a", 0, 0.197, 0], ["Au", "4a", 0.1217, 0.088, 0.59], ["P", "4a", 0.0603, 0.3985, 0.3665], ["P", "4a", 0.1844, 0.3956, 0.8274]], "relaxed_in": "r²SCAN", "before_relaxation": {"source": "a calculated one from the Alexandria database", "space_group": "Cc", "cell": {"a": 6.392, "b": 9.756, "c": 5.428, "beta": 121.53}, "sites": [["Li", "4a", 0, 0.1955, 0], ["Au", "4a", 0.1192, 0.0897, 0.5843], ["P", "4a", 0.0596, 0.3978, 0.3618], ["P", "4a", 0.18, 0.3942, 0.8231]]}}, "values": {"formation_energy_eV_per_atom": -0.411, "energy_above_hull_meV_per_atom": 6, "cohesive_energy_eV_per_atom": 3.35, "band_gap_eV": 0.4, "gap_is_direct": false, "least_direct_gap_eV": 0.75, "density_g_per_cm3": 6.16, "volume_Å3_per_atom": 17.93, "magnetic_order": "none", "formation_energy_with_spin_orbit_eV_per_atom": -0.411, "band_gap_with_spin_orbit_eV": 0.4, "least_direct_gap_with_spin_orbit_eV": 0.79, "dimensions_of_bonding": 3, "is_polar": true, "nearest_neighbours_Å": {"P–P": 2.19, "Au–P": 2.37, "Li–P": 2.67}, "neighbours": {"Li": "4 P (1 at 2.67, 2 at 2.68 and 1 at 3.23 Å), 3 Au (1 at 2.86, 1 at 2.92 and 1 at 3.06 Å) and 2 Li at 3.07 Å [2 more P at 3.40 to 3.44 Å]", "Au": "4 P (2 at 2.37 to 2.38 and 2 at 3.20 to 3.21 Å, the nearest two 173° apart), 3 Li (1 at 2.86, 1 at 2.92 and 1 at 3.06 Å) and 2 Au at 3.21 Å [4 more P at 3.62 to 3.71 Å]", "P1": "2 P at 2.19 and 2.21 Å, 1 Au at 2.38 Å and 2 Li at 2.67 and 2.68 Å", "P2": "2 P at 2.19 and 2.21 Å, 2 Au at 2.37 and 3.20 Å and 2 Li at 2.68 and 3.23 Å"}, "lowest_mixture_of_other_formulas": [{"formula": "LiP2", "space_group": "P2_1/c", "share_of_atoms": 0.469, "formation_energy_eV_per_atom": -0.474, "structure_is_by_analogy": true}, {"formula": "LiAu2P", "space_group": "I4_1/amd", "share_of_atoms": 0.375, "formation_energy_eV_per_atom": -0.452, "structure_is_from": "our own calculations"}, {"formula": "Au2P3", "space_group": "C2/m", "share_of_atoms": 0.156, "formation_energy_eV_per_atom": -0.166, "structure_is_from": "the Materials Project"}], "energy_above_that_mixture_meV_per_atom": 6}, "notes_on_the_results": {"notes": ["DFT reaches this structure both by itself and after a learned potential has taken the relaxation's first steps. No distortion of lower symmetry was looked for, except any that an order of spins or orbitals brings, so the crystal may be unstable against one.", "With a gap as narrow as this crystal's, r²SCAN can put the wrong valley lowest, as it does in Ge.", "Through its 4 P, Li shares edges with 2 Li and 2 Au, and corners with 4 Au. Through its 4 P, Au shares edges with 2 Li and 2 Au, and corners with 4 Li.", "No moments survive from a start with parallel spins.", "The band gap is indirect, from the zone-boundary point k = (0.5, 0.5, 0) to a point near k = (0.76, 0.01, −0.46). The least direct gap lies at a point near k = (0.71, 0, −0.43). Here k is in the reciprocal axes of the conventional cell.", "In r²SCAN, a gap as narrow as this crystal's is often half the real one, or less."]}, "run_times": {"relaxation_and_ground_state": ["The learned potential PET-MAD, first guess at the structure, which DFT may not use (8 atoms): 10 s on 4 vCPUs (Intel Xeon).", "r²SCAN single point, 5 runs (8 atoms): from 10 s (90 k-points) to 27 s (80 k-points, spin-polarised) on 4 vCPUs (Intel Xeon), summing to 86 s.", "r²SCAN relaxation (8 atoms, 135 k-points, 9 steps): 15 s on 16 vCPUs (Intel Xeon).", "r²SCAN relaxation (8 atoms, 80 k-points, 5 steps): 18 s on 4 vCPUs (Intel Xeon).", "r²SCAN single point with band energies (8 atoms, 160 k-points, bands at 261 k-points): 20 s on 16 vCPUs (Intel Xeon).", "r²SCAN single point with band energies, 3 runs (8 atoms, 160 k-points): from 11 s (bands at 10 k-points) to 22 s (bands at 51 k-points) on 4 vCPUs (Intel Xeon), summing to 51 s.", "r²SCAN+SOC single point with band energies (8 atoms, 90 k-points, bands at 14 k-points): 8 s on 16 vCPUs (Intel Xeon).", "Together these used 22 vCPU-minutes."]}}